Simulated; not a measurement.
{"formula": "Zn2NiTeO6", "space_group": "C2/c", "property": "electronic permittivity and Born charges", "method": {"name": "HSE06 perturbation theory, with the ions held, on the structure from r²SCAN+U (U = 2.4 eV on Ni), in its magnetic order", "program": "dft", "known_error": "In our tests of HSE06 on 15 magnetic insulators, beside four in which it gave no value or didn't finish, the electronic permittivity was typically 6% from the measured one, and no crystal's mean error was much over 10%, except in two compounds of Eu, whose values were 20 and 51% too high."}, "notes": ["The indices and the reflectance, at normal incidence, hold well below the gap and above the vibrations, and the polarisability is by Clausius and Mossotti's relation. A single permittivity is a mean over directions, and the single index and the reflectance follow from the mean electronic permittivity. The principal indices are listed lowest first, and the birefringence is their spread.", "Tensors have x along a and y in the plane of a and b, and a Born tensor is that of the atom at its site's listed position, with a row for each direction of the field. An element's sites are numbered in the structure's order.", "The structure's stability wasn't tested in HSE06.", "The values leave out spin–orbit coupling.", "The remaining notes are on the crystal's structure and ground state.", "In our tests on oxides of divalent Mn or Ni, the gap in r²SCAN with a U was mostly too narrow, by up to 1.8 eV.", "r²SCAN+U can choose the wrong magnetic order, or give one to a crystal that really has none."], "caution": "Some of these results are doubtful; see the notes after them.", "structure": {"cell": {"a": 10.149, "b": 8.578, "c": 5.352, "beta": 111.36}, "sites": [["Zn", "8f", 0.2048, 0.091, 0.3667], ["Ni", "4e", 0, 0.4126, 0.25], ["Te", "4e", 0, 0.7572, 0.25], ["O", "8f", 0.1066, 0.4073, 0.9898], ["O", "8f", 0.1155, 0.087, 0.9783], ["O", "8f", 0.1243, 0.2591, 0.5375]], "relaxed_in": "r²SCAN+U (U = 2.4 eV on Ni)", "starting_structure": "a calculated one from the Alexandria database"}, "values": {"electronic_permittivity": 4.06, "refractive_index": 2.02, "principal_refractive_indices": [1.967, 2.039, 2.04], "birefringence": 0.074, "reflectance_below_the_gap": 0.113, "electronic_polarisability_Å3_per_formula_unit": 13.1, "electronic_permittivity_tensor": [[3.94, 0, -0.13], [0, 4.16, 0], [-0.13, 0, 4.08]], "born_charges_e": [{"site": "Zn", "mean": 2.47, "tensor": [[2.64, 0.06, 0.09], [0.05, 2.51, -0.19], [0.09, 0.04, 2.26]]}, {"site": "Ni", "mean": 1.8, "tensor": [[1.3, 0, -0.27], [0, 1.87, 0], [-0.33, 0, 2.22]]}, {"site": "Te", "mean": 5.17, "tensor": [[4.93, 0, -0.41], [0, 5.38, 0], [-0.4, 0, 5.21]]}, {"site": "O1", "mean": -1.88, "tensor": [[-1.61, -0.28, 0.02], [-0.11, -2.07, -0.23], [0.04, -0.32, -1.97]]}, {"site": "O2", "mean": -1.99, "tensor": [[-1.6, 0.59, -0.28], [0.57, -2.2, 0.45], [-0.22, 0.36, -2.16]]}, {"site": "O3", "mean": -2.08, "tensor": [[-2.53, 0.02, 0.51], [0.19, -1.87, 0.05], [0.46, 0.1, -1.85]]}]}, "ground_state": {"method": "r²SCAN+U", "program": "dft", "energy_above_hull_meV_per_atom": 46, "magnetic_order": "ferromagnetic", "kind_of_order_is_decided_in_this_method": false}, "notes_on_the_results": {"notes": ["Where the gap without exact exchange is narrow or closed, as it is here, HSE06's electronic permittivity can be far off.", "The remaining notes are on the crystal's structure and ground state.", "The magnetic order is undecided, since the lowest states are too close to rank with confidence.", "The gap depends on the order: in r²SCAN+U and on the same k-points, another state, with opposed spins and no net moment, has a gap that is 0.07 eV wider."]}, "run_times": {"this_property": ["HSE06 single point (20 atoms, 36 k-points, spin-polarised): 48 s on 16 vCPUs (Intel Xeon).", "HSE06 DFPT permittivity and Born charges with their ground state (20 atoms, 36 k-points, further k-points of its own for the field's response, spin-polarised): 20 min on 32 vCPUs (Intel Xeon).", "Together these used 11 vCPU-hours."]}}